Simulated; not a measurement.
{"material": "amorphous La₀.₉Hf₀.₁O₀.₉₄N₀.₄ on 4H-SiC", "family": "amorphous insulators on GaN and silicon carbide", "design": {"channel": "4H-SiC", "host": "La", "guest": "Hf", "share": 0.1, "nitrogen": 0.3}, "what": "one periodic stack of partly crystallised La₀.₉Hf₀.₁O₀.₉₄N₀.₄ and 4H-SiC(0001), with two interfaces", "formula": "Hf4La35C120H24N19O44Si120", "method": "Quenched from the melt with the learned potential PET-MAD, and partly relaxed in r²SCAN with the channel's inner planes held. The barriers use this stack's line-up, HSE06 edges for the channel, and dielectric-dependent PBE0 edges for the vibrating glass. The channel is two mirrored halves, whose backs are capped with hydrogen and face each other across a gap.", "check_against_measurements": {"summary": "Barriers for holes were compared with 18 photoemission values from three groups, mostly of simple oxides on GaN. A change of insulator within one group's values was 0.63 eV off, against 1.03 eV for predicting no change, but among the metal oxides alone it was hardly better than predicting no change. Barriers for electrons failed the same check (1.6 eV off, no better than no change), and oxynitrides, the interface's own dipole and the other properties are unchecked.", "properties": {"barrier for holes": {"bar": "missed, with an error in a change of 0.63 eV, where 0.5 was allowed and predicting no change gives 1.03", "least_change_taken_as_resolved": "0.65 eV"}}, "failed": {"barrier for electrons": "an error in a change of 1.63 eV, against a bar of 0.50 and 1.60 for predicting no change"}}, "known_limit": "Against 12 measured cases on GaN and SiC, ten of this method's conduction edges were within about 0.8 eV, as often high as low. MgO's was about 3 eV too low, and that of an oxide of Al and Ti 1.5 eV too high. So a change in the barrier for electrons between insulators was no better than predicting none.", "caveats": ["By our own rule, a cell is partly crystallised if its cations' strongest Bragg peak is over half a perfect crystal's. Glassy ones have 0.15 to 0.4 of it, and some lie between.", "The hybrid's gaps of these glasses can miss those of real films by about 2 eV either way. Silica's is 9.9 eV against a measured 8.9 (Afanas'ev and Stesmans, 2000), and MgO's barriers on GaN are 2.3 eV for holes and 0.1 for electrons, against a measured 1.2 and 2.8 (Supardan and colleagues, 2019)."], "quench_ps": 13.8, "partly_crystallised": true, "strongest_bragg_peak_of_the_cations": 0.52, "barriers_ev": {"electrons": -0.665, "holes": 0.61}, "r2scan_gap_at_one_k_point_ev": 1.392, "largest_force_left_ev_angstrom": 0.2, "structure_from_learned_potential": {"lattice_angstrom": [[9.228, 5.328, 0.0], [-9.228, 5.328, 0.0], [0.0, 0.0, 48.476]], "sites_fractional": [["Si", 0.0002, 0.5044, 0.5659], ["Si", 0.1715, 0.8391, 0.5662], ["Si", 0.9992, 0.9993, 0.5675], ["Si", 0.1662, 0.3386, 0.5654], ["Si", 0.3293, 0.6669, 0.5652], ["Si", 0.3311, 0.1722, 0.5659], ["Si", 0.4954, 0.5062, 0.5636], ["Si", 0.6636, 0.831, 0.5575], ["Si", 0.5061, 0.0013, 0.5663], ["Si", 0.659, 0.3333, 0.5688], ["Si", 0.8294, 0.668, 0.5664], ["Si", 0.8327, 0.1727, 0.5663], ["C", 0.1655, 0.6702, 0.5522], ["C", 0.3383, 0.0057, 0.5533], ["C", 0.1629, 0.1683, 0.5529], ["C", 0.3288, 0.5023, 0.551], ["C", 0.4965, 0.8322, 0.5515], ["C", 0.4975, 0.3374, 0.5527], ["C", 0.6671, 0.6666, 0.5503], ["C", 0.8321, 0.0028, 0.5528], ["C", 0.6668, 0.1703, 0.5531], ["C", 0.8298, 0.5003, 0.554], ["C", 0.9998, 0.834, 0.5533], ["C", 0.9985, 0.3361, 0.5526], ["Si", 0.1659, 0.667, 0.5136], ["Si", 0.3344, 0.0015, 0.514], ["Si", 0.1661, 0.1667, 0.5139], ["Si", 0.3318, 0.4998, 0.5129], ["Si", 0.4986, 0.8331, 0.5125], ["Si", 0.4997, 0.3335, 0.5139], ["Si", 0.6672, 0.6661, 0.512], ["Si", 0.834, 0.0013, 0.5132], ["Si", 0.6667, 0.1681, 0.5141], ["Si", 0.8326, 0.4998, 0.5144], ["Si", 0.0003, 0.8333, 0.5142], ["Si", 0.9995, 0.3339, 0.5137], ["C", 0.1667, 0.5, 0.5005], ["C", 0.3333, 0.8333, 0.5005], ["C", 0.1667, 1.0, 0.5005], ["C", 0.3333, 0.3333, 0.5005], ["C", 0.5, 0.6667, 0.5005], ["C", 0.5, 0.1667, 0.5005], ["C", 0.6667, 0.5, 0.5005], ["C", 0.8333, 0.8333, 0.5005], ["C", 0.6667, 1.0, 0.5005], ["C", 0.8333, 0.3333, 0.5005], ["C", 0.0, 0.6667, 0.5005], ["C", 0.0, 0.1667, 0.5005], ["Si", 0.1667, 0.5, 0.4614], ["Si", 0.3333, 0.8333, 0.4614], ["Si", 0.1667, 1.0, 0.4614], ["Si", 0.3333, 0.3333, 0.4614], ["Si", 0.5, 0.6667, 0.4614], ["Si", 0.5, 0.1667, 0.4614], ["Si", 0.6667, 0.5, 0.4614], ["Si", 0.8333, 0.8333, 0.4614], ["Si", 0.6667, 1.0, 0.4614], ["Si", 0.8333, 0.3333, 0.4614], ["Si", 0.0, 0.6667, 0.4614], ["Si", 0.0, 0.1667, 0.4614], ["C", 0.1667, 0.6667, 0.4484], ["C", 0.3333, 0.0, 0.4484], ["C", 0.1667, 0.1667, 0.4484], ["C", 0.3333, 0.5, 0.4484], ["C", 0.5, 0.8333, 0.4484], ["C", 0.5, 0.3333, 0.4484], ["C", 0.6667, 0.6667, 0.4484], ["C", 0.8333, 0.0, 0.4484], ["C", 0.6667, 0.1667, 0.4484], ["C", 0.8333, 0.5, 0.4484], ["C", 0.0, 0.8333, 0.4484], ["C", 0.0, 0.3333, 0.4484], ["Si", 0.1667, 0.6667, 0.4095], ["Si", 0.3333, 0.0, 0.4095], ["Si", 0.1667, 0.1667, 0.4095], ["Si", 0.3333, 0.5, 0.4095], ["Si", 0.5, 0.8333, 0.4095], ["Si", 0.5, 0.3333, 0.4095], ["Si", 0.6667, 0.6667, 0.4095], ["Si", 0.8333, 0.0, 0.4095], ["Si", 0.6667, 0.1667, 0.4095], ["Si", 0.8333, 0.5, 0.4095], ["Si", 0.0, 0.8333, 0.4095], ["Si", 0.0, 0.3333, 0.4095], ["C", 1.0, 0.5, 0.3966], ["C", 0.1667, 0.8333, 0.3966], ["C", 0.0, 0.0, 0.3966], ["C", 0.1667, 0.3333, 0.3966], ["C", 0.3333, 0.6667, 0.3966], ["C", 0.3333, 0.1667, 0.3966], ["C", 0.5, 0.5, 0.3966], ["C", 0.6667, 0.8333, 0.3966], ["C", 0.5, 1.0, 0.3966], ["C", 0.6667, 0.3333, 0.3966], ["C", 0.8333, 0.6667, 0.3966], ["C", 0.8333, 0.1667, 0.3966], ["Si", 1.0, 0.5, 0.3576], ["Si", 0.1667, 0.8333, 0.3576], ["Si", 0.0, 0.0, 0.3576], ["Si", 0.1667, 0.3333, 0.3576], ["Si", 0.3333, 0.6667, 0.3576], ["Si", 0.3333, 0.1667, 0.3576], ["Si", 0.5, 0.5, 0.3576], ["Si", 0.6667, 0.8333, 0.3576], ["Si", 0.5, 1.0, 0.3576], ["Si", 0.6667, 0.3333, 0.3576], ["Si", 0.8333, 0.6667, 0.3576], ["Si", 0.8333, 0.1667, 0.3576], ["C", 0.1667, 0.6667, 0.3445], ["C", 0.3333, 0.0, 0.3445], ["C", 0.1667, 0.1667, 0.3445], ["C", 0.3333, 0.5, 0.3445], ["C", 0.5, 0.8333, 0.3445], ["C", 0.5, 0.3333, 0.3445], ["C", 0.6667, 0.6667, 0.3445], ["C", 0.8333, 0.0, 0.3445], ["C", 0.6667, 0.1667, 0.3445], ["C", 0.8333, 0.5, 0.3445], ["C", 0.0, 0.8333, 0.3445], ["C", 0.0, 0.3333, 0.3445], ["H", 0.1667, 0.6667, 0.3225], ["H", 0.3333, 0.0, 0.3225], ["H", 0.1667, 0.1667, 0.3225], ["H", 0.3333, 0.5, 0.3225], ["H", 0.5, 0.8333, 0.3225], ["H", 0.5, 0.3333, 0.3225], ["H", 0.6667, 0.6667, 0.3225], ["H", 0.8333, 0.0, 0.3225], ["H", 0.6667, 0.1667, 0.3225], ["H", 0.8333, 0.5, 0.3225], ["H", 0.0, 0.8333, 0.3225], ["H", 0.0, 0.3333, 0.3225], ["Si", 0.9912, 0.4914, 0.0005], ["Si", 0.1559, 0.8217, 0.996], ["Si", 0.0039, 0.0094, 0.9986], ["Si", 0.1715, 0.3395, 0.0006], ["Si", 0.3372, 0.67, 0.9985], ["Si", 0.3339, 0.1681, 0.9982], ["Si", 0.4986, 0.503, 0.9995], ["Si", 0.6744, 0.8324, 0.0005], ["Si", 0.5121, 0.9987, 0.9971], ["Si", 0.6635, 0.3326, 0.9992], ["Si", 0.8254, 0.6571, 0.9995], ["Si", 0.8351, 0.1657, 0.006], ["C", 0.1628, 0.6618, 0.0119], ["C", 0.3341, 0.9963, 0.0091], ["C", 0.1707, 0.1704, 0.0129], ["C", 0.3348, 0.5037, 0.0133], ["C", 0.5058, 0.8339, 0.0127], ["C", 0.4986, 0.3335, 0.0122], ["C", 0.6657, 0.664, 0.0137], ["C", 0.836, 0.0002, 0.0141], ["C", 0.6678, 0.1688, 0.0132], ["C", 0.8294, 0.4959, 0.0135], ["C", 0.9954, 0.8327, 0.0108], ["C", 0.0026, 0.3327, 0.0142], ["Si", 0.1661, 0.6664, 0.051], ["Si", 0.3331, 0.9986, 0.0501], ["Si", 0.1679, 0.1672, 0.0517], ["Si", 0.334, 0.501, 0.0518], ["Si", 0.5005, 0.8333, 0.0514], ["Si", 0.4995, 0.3333, 0.0514], ["Si", 0.6662, 0.6659, 0.052], ["Si", 0.8338, 0.9995, 0.0528], ["Si", 0.6661, 0.1668, 0.0523], ["Si", 0.8326, 0.4997, 0.0521], ["Si", 0.9995, 0.8333, 0.0507], ["Si", 0.001, 0.3337, 0.0529], ["C", 0.1667, 0.5, 0.0648], ["C", 0.3333, 0.8333, 0.0648], ["C", 0.1667, 1.0, 0.0648], ["C", 0.3333, 0.3333, 0.0648], ["C", 0.5, 0.6667, 0.0648], ["C", 0.5, 0.1667, 0.0648], ["C", 0.6667, 0.5, 0.0648], ["C", 0.8333, 0.8333, 0.0648], ["C", 0.6667, 1.0, 0.0648], ["C", 0.8333, 0.3333, 0.0648], ["C", 0.0, 0.6667, 0.0648], ["C", 0.0, 0.1667, 0.0648], ["Si", 0.1667, 0.5, 0.1039], ["Si", 0.3333, 0.8333, 0.1039], ["Si", 0.1667, 1.0, 0.1039], ["Si", 0.3333, 0.3333, 0.1039], ["Si", 0.5, 0.6667, 0.1039], ["Si", 0.5, 0.1667, 0.1039], ["Si", 0.6667, 0.5, 0.1039], ["Si", 0.8333, 0.8333, 0.1039], ["Si", 0.6667, 1.0, 0.1039], ["Si", 0.8333, 0.3333, 0.1039], ["Si", 0.0, 0.6667, 0.1039], ["Si", 0.0, 0.1667, 0.1039], ["C", 0.1667, 0.6667, 0.1169], ["C", 0.3333, 0.0, 0.1169], ["C", 0.1667, 0.1667, 0.1169], ["C", 0.3333, 0.5, 0.1169], ["C", 0.5, 0.8333, 0.1169], ["C", 0.5, 0.3333, 0.1169], ["C", 0.6667, 0.6667, 0.1169], ["C", 0.8333, 0.0, 0.1169], ["C", 0.6667, 0.1667, 0.1169], ["C", 0.8333, 0.5, 0.1169], ["C", 0.0, 0.8333, 0.1169], ["C", 0.0, 0.3333, 0.1169], ["Si", 0.1667, 0.6667, 0.1558], ["Si", 0.3333, 0.0, 0.1558], ["Si", 0.1667, 0.1667, 0.1558], ["Si", 0.3333, 0.5, 0.1558], ["Si", 0.5, 0.8333, 0.1558], ["Si", 0.5, 0.3333, 0.1558], ["Si", 0.6667, 0.6667, 0.1558], ["Si", 0.8333, 0.0, 0.1558], ["Si", 0.6667, 0.1667, 0.1558], ["Si", 0.8333, 0.5, 0.1558], ["Si", 0.0, 0.8333, 0.1558], ["Si", 0.0, 0.3333, 0.1558], ["C", 1.0, 0.5, 0.1687], ["C", 0.1667, 0.8333, 0.1687], ["C", 0.0, 0.0, 0.1687], ["C", 0.1667, 0.3333, 0.1687], ["C", 0.3333, 0.6667, 0.1687], ["C", 0.3333, 0.1667, 0.1687], ["C", 0.5, 0.5, 0.1687], ["C", 0.6667, 0.8333, 0.1687], ["C", 0.5, 1.0, 0.1687], ["C", 0.6667, 0.3333, 0.1687], ["C", 0.8333, 0.6667, 0.1687], ["C", 0.8333, 0.1667, 0.1687], ["Si", 1.0, 0.5, 0.2078], ["Si", 0.1667, 0.8333, 0.2078], ["Si", 0.0, 0.0, 0.2078], ["Si", 0.1667, 0.3333, 0.2078], ["Si", 0.3333, 0.6667, 0.2078], ["Si", 0.3333, 0.1667, 0.2078], ["Si", 0.5, 0.5, 0.2078], ["Si", 0.6667, 0.8333, 0.2078], ["Si", 0.5, 1.0, 0.2078], ["Si", 0.6667, 0.3333, 0.2078], ["Si", 0.8333, 0.6667, 0.2078], ["Si", 0.8333, 0.1667, 0.2078], ["C", 0.1667, 0.6667, 0.2208], ["C", 0.3333, 0.0, 0.2208], ["C", 0.1667, 0.1667, 0.2208], ["C", 0.3333, 0.5, 0.2208], ["C", 0.5, 0.8333, 0.2208], ["C", 0.5, 0.3333, 0.2208], ["C", 0.6667, 0.6667, 0.2208], ["C", 0.8333, 0.0, 0.2208], ["C", 0.6667, 0.1667, 0.2208], ["C", 0.8333, 0.5, 0.2208], ["C", 0.0, 0.8333, 0.2208], ["C", 0.0, 0.3333, 0.2208], ["H", 0.1667, 0.6667, 0.2428], ["H", 0.3333, 0.0, 0.2428], ["H", 0.1667, 0.1667, 0.2428], ["H", 0.3333, 0.5, 0.2428], ["H", 0.5, 0.8333, 0.2428], ["H", 0.5, 0.3333, 0.2428], ["H", 0.6667, 0.6667, 0.2428], ["H", 0.8333, 0.0, 0.2428], ["H", 0.6667, 0.1667, 0.2428], ["H", 0.8333, 0.5, 0.2428], ["H", 0.0, 0.8333, 0.2428], ["H", 0.0, 0.3333, 0.2428], ["N", 0.4182, 0.1122, 0.7179], ["N", 0.3465, 0.6795, 0.9637], ["La", 0.0023, 0.6079, 0.6954], ["La", 0.8817, 0.1496, 0.6865], ["O", 0.7685, 0.3664, 0.9076], ["La", 0.107, 0.7419, 0.8189], ["O", 0.1739, 0.3552, 0.9669], ["O", 0.6758, 0.0189, 0.9087], ["N", 0.0358, 0.5951, 0.7772], ["N", 0.2815, 0.4655, 0.7554], ["O", 0.6833, 0.1803, 0.6714], ["La", 0.1922, 0.0611, 0.7006], ["O", 0.3188, 0.7005, 0.8113], ["O", 0.8339, 0.1677, 0.6001], ["La", 0.7522, 0.9329, 0.6177], ["O", 0.9608, 0.4506, 0.9677], ["O", 0.5246, 0.9871, 0.5992], ["N", 0.6434, 0.3242, 0.6038], ["O", 0.1122, 0.6231, 0.6514], ["N", 0.8612, 0.9479, 0.6594], ["La", 0.7595, 0.7507, 0.6941], ["La", 0.5961, 0.4488, 0.9326], ["O", 0.1156, 0.4781, 0.8573], ["La", 0.1716, 0.2957, 0.8769], ["La", 0.1507, 0.5634, 0.939], ["O", 0.5242, 0.5232, 0.7064], ["N", 0.5443, 0.3037, 0.7763], ["O", 0.9864, 0.0305, 0.8591], ["La", 0.1664, 0.966, 0.872], ["O", 0.137, 0.2526, 0.7037], ["La", 0.771, 0.0797, 0.8683], ["N", 0.5139, 0.9601, 0.7596], ["O", 0.4993, 0.5434, 0.5955], ["O", 0.7117, 0.8379, 0.9677], ["O", 0.8086, 0.6696, 0.5998], ["La", 0.8242, 0.3643, 0.7644], ["La", 0.9389, 0.7448, 0.7576], ["O", 0.0111, 0.5064, 0.5997], ["O", 0.1567, 0.0243, 0.9149], ["O", 0.7213, 0.747, 0.7514], ["La", 0.4953, 0.9735, 0.8152], ["O", 0.3151, 0.8841, 0.8528], ["La", 0.3563, 0.7089, 0.8656], ["Hf", 0.3837, 0.1063, 0.7618], ["O", 0.1869, 0.8521, 0.5995], ["N", 0.0043, 0.2137, 0.786], ["La", 0.3375, 0.9651, 0.9404], ["La", 0.607, 0.3401, 0.6952], ["La", 0.7476, 0.9801, 0.7579], ["La", 0.5319, 0.502, 0.7544], ["La", 0.7704, 0.7456, 0.8592], ["La", 0.5491, 0.7944, 0.935], ["La", 0.1019, 0.0729, 0.8057], ["La", 0.9264, 0.8272, 0.9401], ["La", 0.1376, 0.1736, 0.6319], ["O", 0.8025, 0.6274, 0.9662], ["La", 0.8315, 0.3507, 0.6321], ["N", 0.674, 0.2058, 0.8406], ["La", 0.1744, 0.4295, 0.8098], ["N", 0.1339, 0.8001, 0.9608], ["O", 0.898, 0.2205, 0.7345], ["N", 0.2935, 0.9961, 0.7995], ["O", 0.6887, 0.5126, 0.8473], ["O", 0.173, 0.3569, 0.599], ["O", 0.4362, 0.2711, 0.6585], ["N", 0.1843, 0.1108, 0.7532], ["O", 0.0422, 0.3302, 0.6503], ["O", 0.3288, 0.1775, 0.9638], ["Hf", 0.196, 0.5287, 0.6268], ["O", 0.1872, 0.9883, 0.6532], ["O", 0.2775, 0.7034, 0.7114], ["O", 0.9869, 0.7313, 0.8648], ["O", 0.0299, 0.2477, 0.9159], ["O", 0.3223, 0.1786, 0.5996], ["O", 0.4997, 0.5111, 0.966], ["O", 0.6549, 0.3213, 0.9655], ["O", 0.7093, 0.6969, 0.9055], ["O", 0.606, 0.8563, 0.8497], ["La", 0.5744, 0.4782, 0.6313], ["O", 0.357, 0.5346, 0.6495], ["La", 0.4121, 0.0728, 0.6288], ["La", 0.2833, 0.6927, 0.7611], ["N", 0.7981, 0.5649, 0.6651], ["O", 0.3243, 0.6698, 0.5984], ["N", 0.0093, 0.0395, 0.964], ["La", 0.5104, 0.3058, 0.8259], ["Hf", 0.1112, 0.2584, 0.7484], ["Hf", 0.1669, 0.2025, 0.9412], ["O", 0.7, 0.9365, 0.7117], ["O", 0.3375, 0.3385, 0.9104], ["O", 0.3187, 0.7611, 0.9083], ["N", 0.2748, 0.2978, 0.8317], ["La", 0.7761, 0.2064, 0.9429], ["N", 0.9825, 0.9919, 0.6022], ["La", 0.8469, 0.4428, 0.8662], ["N", 0.8025, 0.5038, 0.7308], ["La", 0.4856, 0.9453, 0.7081], ["La", 0.3029, 0.4993, 0.6945], ["La", 0.0037, 0.7772, 0.6315], ["N", 0.5494, 0.0091, 0.9626], ["O", 0.9443, 0.8167, 0.8043], ["O", 0.0019, 0.8163, 0.7094]]}, "structure_after_r2scan": {"lattice_angstrom": [[9.228, 5.328, 0.0], [-9.228, 5.328, 0.0], [0.0, 0.0, 48.476]], "sites_fractional": [["Si", 0.0004, 0.5022, 0.5668], ["Si", 0.1723, 0.8374, 0.566], ["Si", 0.0009, 0.997, 0.567], ["Si", 0.1661, 0.3373, 0.5659], ["Si", 0.3301, 0.6651, 0.5654], ["Si", 0.3324, 0.1718, 0.566], ["Si", 0.4971, 0.5065, 0.5642], ["Si", 0.6641, 0.8318, 0.555], ["Si", 0.5067, 0.0004, 0.5659], ["Si", 0.6608, 0.3313, 0.5684], ["Si", 0.8305, 0.6675, 0.566], ["Si", 0.8323, 0.1661, 0.5659], ["C", 0.1659, 0.6679, 0.5527], ["C", 0.3385, 0.005, 0.5533], ["C", 0.1642, 0.1678, 0.5532], ["C", 0.3299, 0.5008, 0.5515], ["C", 0.4963, 0.8311, 0.5514], ["C", 0.4989, 0.3373, 0.553], ["C", 0.6675, 0.6669, 0.5505], ["C", 0.834, 0.0002, 0.5521], ["C", 0.668, 0.1684, 0.5528], ["C", 0.8312, 0.4997, 0.5543], ["C", 0.0011, 0.8323, 0.553], ["C", 0.9983, 0.334, 0.5532], ["Si", 0.1656, 0.6661, 0.5138], ["Si", 0.3347, 0.0017, 0.5141], ["Si", 0.1665, 0.1668, 0.514], ["Si", 0.3316, 0.4991, 0.5132], ["Si", 0.498, 0.8327, 0.5122], ["Si", 0.4995, 0.3334, 0.514], ["Si", 0.6672, 0.6657, 0.5118], ["Si", 0.8346, 0.001, 0.5125], ["Si", 0.6669, 0.168, 0.514], ["Si", 0.8333, 0.4997, 0.5145], ["Si", 0.0008, 0.8329, 0.514], ["Si", 0.9994, 0.3339, 0.514], ["C", 0.1667, 0.5, 0.5005], ["C", 0.3333, 0.8333, 0.5005], ["C", 0.1667, 1.0, 0.5005], ["C", 0.3333, 0.3333, 0.5005], ["C", 0.5, 0.6667, 0.5005], ["C", 0.5, 0.1667, 0.5005], ["C", 0.6667, 0.5, 0.5005], ["C", 0.8333, 0.8333, 0.5005], ["C", 0.6667, 1.0, 0.5005], ["C", 0.8333, 0.3333, 0.5005], ["C", 0.0, 0.6667, 0.5005], ["C", 0.0, 0.1667, 0.5005], ["Si", 0.1667, 0.5, 0.4614], ["Si", 0.3333, 0.8333, 0.4614], ["Si", 0.1667, 1.0, 0.4614], ["Si", 0.3333, 0.3333, 0.4614], ["Si", 0.5, 0.6667, 0.4614], ["Si", 0.5, 0.1667, 0.4614], ["Si", 0.6667, 0.5, 0.4614], ["Si", 0.8333, 0.8333, 0.4614], ["Si", 0.6667, 1.0, 0.4614], ["Si", 0.8333, 0.3333, 0.4614], ["Si", 0.0, 0.6667, 0.4614], ["Si", 0.0, 0.1667, 0.4614], ["C", 0.1667, 0.6667, 0.4484], ["C", 0.3333, 0.0, 0.4484], ["C", 0.1667, 0.1667, 0.4484], ["C", 0.3333, 0.5, 0.4484], ["C", 0.5, 0.8333, 0.4484], ["C", 0.5, 0.3333, 0.4484], ["C", 0.6667, 0.6667, 0.4484], ["C", 0.8333, 0.0, 0.4484], ["C", 0.6667, 0.1667, 0.4484], ["C", 0.8333, 0.5, 0.4484], ["C", 0.0, 0.8333, 0.4484], ["C", 0.0, 0.3333, 0.4484], ["Si", 0.1667, 0.6667, 0.4095], ["Si", 0.3333, 0.0, 0.4095], ["Si", 0.1667, 0.1667, 0.4095], ["Si", 0.3333, 0.5, 0.4095], ["Si", 0.5, 0.8333, 0.4095], ["Si", 0.5, 0.3333, 0.4095], ["Si", 0.6667, 0.6667, 0.4095], ["Si", 0.8333, 0.0, 0.4095], ["Si", 0.6667, 0.1667, 0.4095], ["Si", 0.8333, 0.5, 0.4095], ["Si", 0.0, 0.8333, 0.4095], ["Si", 0.0, 0.3333, 0.4095], ["C", 1.0, 0.5, 0.3966], ["C", 0.1667, 0.8333, 0.3966], ["C", 0.0, 0.0, 0.3966], ["C", 0.1667, 0.3333, 0.3966], ["C", 0.3333, 0.6667, 0.3966], ["C", 0.3333, 0.1667, 0.3966], ["C", 0.5, 0.5, 0.3966], ["C", 0.6667, 0.8333, 0.3966], ["C", 0.5, 1.0, 0.3966], ["C", 0.6667, 0.3333, 0.3966], ["C", 0.8333, 0.6667, 0.3966], ["C", 0.8333, 0.1667, 0.3966], ["Si", 1.0, 0.5, 0.3576], ["Si", 0.1667, 0.8333, 0.3576], ["Si", 0.0, 0.0, 0.3576], ["Si", 0.1667, 0.3333, 0.3576], ["Si", 0.3333, 0.6667, 0.3576], ["Si", 0.3333, 0.1667, 0.3576], ["Si", 0.5, 0.5, 0.3576], ["Si", 0.6667, 0.8333, 0.3576], ["Si", 0.5, 1.0, 0.3576], ["Si", 0.6667, 0.3333, 0.3576], ["Si", 0.8333, 0.6667, 0.3576], ["Si", 0.8333, 0.1667, 0.3576], ["C", 0.1667, 0.6667, 0.3445], ["C", 0.3333, 0.0, 0.3445], ["C", 0.1667, 0.1667, 0.3445], ["C", 0.3333, 0.5, 0.3445], ["C", 0.5, 0.8333, 0.3445], ["C", 0.5, 0.3333, 0.3445], ["C", 0.6667, 0.6667, 0.3445], ["C", 0.8333, 0.0, 0.3445], ["C", 0.6667, 0.1667, 0.3445], ["C", 0.8333, 0.5, 0.3445], ["C", 0.0, 0.8333, 0.3445], ["C", 0.0, 0.3333, 0.3445], ["H", 0.1667, 0.6667, 0.3225], ["H", 0.3333, 0.0, 0.3225], ["H", 0.1667, 0.1667, 0.3225], ["H", 0.3333, 0.5, 0.3225], ["H", 0.5, 0.8333, 0.3225], ["H", 0.5, 0.3333, 0.3225], ["H", 0.6667, 0.6667, 0.3225], ["H", 0.8333, 0.0, 0.3225], ["H", 0.6667, 0.1667, 0.3225], ["H", 0.8333, 0.5, 0.3225], ["H", 0.0, 0.8333, 0.3225], ["H", 0.0, 0.3333, 0.3225], ["Si", 0.9927, 0.4931, 0.0001], ["Si", 0.1556, 0.8239, 0.9966], ["Si", 0.0039, 0.0076, 0.999], ["Si", 0.1722, 0.337, 0.0011], ["Si", 0.3332, 0.6681, 0.998], ["Si", 0.3353, 0.1669, 0.9985], ["Si", 0.4992, 0.5033, 0.9993], ["Si", 0.6721, 0.8313, 0.0008], ["Si", 0.5088, 0.9966, 0.9978], ["Si", 0.6652, 0.3334, 0.9996], ["Si", 0.826, 0.6575, 0.9999], ["Si", 0.8354, 0.1655, 0.0097], ["C", 0.1624, 0.6625, 0.0118], ["C", 0.334, 0.9963, 0.0098], ["C", 0.171, 0.169, 0.013], ["C", 0.3345, 0.5031, 0.0131], ["C", 0.5032, 0.8314, 0.0126], ["C", 0.4995, 0.3338, 0.0121], ["C", 0.6657, 0.664, 0.0138], ["C", 0.8354, 0.9992, 0.0142], ["C", 0.6678, 0.1675, 0.0132], ["C", 0.831, 0.4963, 0.0135], ["C", 0.995, 0.8324, 0.0114], ["C", 0.0031, 0.3328, 0.0141], ["Si", 0.1657, 0.6664, 0.051], ["Si", 0.3328, 0.9983, 0.0503], ["Si", 0.1684, 0.1669, 0.0517], ["Si", 0.3343, 0.501, 0.0517], ["Si", 0.4995, 0.8321, 0.0513], ["Si", 0.4997, 0.3339, 0.0513], ["Si", 0.6657, 0.6655, 0.052], ["Si", 0.8335, 0.9988, 0.0532], ["Si", 0.6658, 0.1667, 0.0528], ["Si", 0.8329, 0.5001, 0.052], ["Si", 0.9994, 0.8331, 0.0509], ["Si", 0.0016, 0.3342, 0.0532], ["C", 0.1667, 0.5, 0.0648], ["C", 0.3333, 0.8333, 0.0648], ["C", 0.1667, 1.0, 0.0648], ["C", 0.3333, 0.3333, 0.0648], ["C", 0.5, 0.6667, 0.0648], ["C", 0.5, 0.1667, 0.0648], ["C", 0.6667, 0.5, 0.0648], ["C", 0.8333, 0.8333, 0.0648], ["C", 0.6667, 1.0, 0.0648], ["C", 0.8333, 0.3333, 0.0648], ["C", 0.0, 0.6667, 0.0648], ["C", 0.0, 0.1667, 0.0648], ["Si", 0.1667, 0.5, 0.1039], ["Si", 0.3333, 0.8333, 0.1039], ["Si", 0.1667, 1.0, 0.1039], ["Si", 0.3333, 0.3333, 0.1039], ["Si", 0.5, 0.6667, 0.1039], ["Si", 0.5, 0.1667, 0.1039], ["Si", 0.6667, 0.5, 0.1039], ["Si", 0.8333, 0.8333, 0.1039], ["Si", 0.6667, 1.0, 0.1039], ["Si", 0.8333, 0.3333, 0.1039], ["Si", 0.0, 0.6667, 0.1039], ["Si", 0.0, 0.1667, 0.1039], ["C", 0.1667, 0.6667, 0.1169], ["C", 0.3333, 0.0, 0.1169], ["C", 0.1667, 0.1667, 0.1169], ["C", 0.3333, 0.5, 0.1169], ["C", 0.5, 0.8333, 0.1169], ["C", 0.5, 0.3333, 0.1169], ["C", 0.6667, 0.6667, 0.1169], ["C", 0.8333, 0.0, 0.1169], ["C", 0.6667, 0.1667, 0.1169], ["C", 0.8333, 0.5, 0.1169], ["C", 0.0, 0.8333, 0.1169], ["C", 0.0, 0.3333, 0.1169], ["Si", 0.1667, 0.6667, 0.1558], ["Si", 0.3333, 0.0, 0.1558], ["Si", 0.1667, 0.1667, 0.1558], ["Si", 0.3333, 0.5, 0.1558], ["Si", 0.5, 0.8333, 0.1558], ["Si", 0.5, 0.3333, 0.1558], ["Si", 0.6667, 0.6667, 0.1558], ["Si", 0.8333, 0.0, 0.1558], ["Si", 0.6667, 0.1667, 0.1558], ["Si", 0.8333, 0.5, 0.1558], ["Si", 0.0, 0.8333, 0.1558], ["Si", 0.0, 0.3333, 0.1558], ["C", 1.0, 0.5, 0.1687], ["C", 0.1667, 0.8333, 0.1687], ["C", 0.0, 0.0, 0.1687], ["C", 0.1667, 0.3333, 0.1687], ["C", 0.3333, 0.6667, 0.1687], ["C", 0.3333, 0.1667, 0.1687], ["C", 0.5, 0.5, 0.1687], ["C", 0.6667, 0.8333, 0.1687], ["C", 0.5, 1.0, 0.1687], ["C", 0.6667, 0.3333, 0.1687], ["C", 0.8333, 0.6667, 0.1687], ["C", 0.8333, 0.1667, 0.1687], ["Si", 1.0, 0.5, 0.2078], ["Si", 0.1667, 0.8333, 0.2078], ["Si", 0.0, 0.0, 0.2078], ["Si", 0.1667, 0.3333, 0.2078], ["Si", 0.3333, 0.6667, 0.2078], ["Si", 0.3333, 0.1667, 0.2078], ["Si", 0.5, 0.5, 0.2078], ["Si", 0.6667, 0.8333, 0.2078], ["Si", 0.5, 1.0, 0.2078], ["Si", 0.6667, 0.3333, 0.2078], ["Si", 0.8333, 0.6667, 0.2078], ["Si", 0.8333, 0.1667, 0.2078], ["C", 0.1667, 0.6667, 0.2208], ["C", 0.3333, 0.0, 0.2208], ["C", 0.1667, 0.1667, 0.2208], ["C", 0.3333, 0.5, 0.2208], ["C", 0.5, 0.8333, 0.2208], ["C", 0.5, 0.3333, 0.2208], ["C", 0.6667, 0.6667, 0.2208], ["C", 0.8333, 0.0, 0.2208], ["C", 0.6667, 0.1667, 0.2208], ["C", 0.8333, 0.5, 0.2208], ["C", 0.0, 0.8333, 0.2208], ["C", 0.0, 0.3333, 0.2208], ["H", 0.1667, 0.6667, 0.2428], ["H", 0.3333, 0.0, 0.2428], ["H", 0.1667, 0.1667, 0.2428], ["H", 0.3333, 0.5, 0.2428], ["H", 0.5, 0.8333, 0.2428], ["H", 0.5, 0.3333, 0.2428], ["H", 0.6667, 0.6667, 0.2428], ["H", 0.8333, 0.0, 0.2428], ["H", 0.6667, 0.1667, 0.2428], ["H", 0.8333, 0.5, 0.2428], ["H", 0.0, 0.8333, 0.2428], ["H", 0.0, 0.3333, 0.2428], ["N", 0.4173, 0.0589, 0.7156], ["N", 0.3347, 0.6764, 0.963], ["La", 0.0007, 0.555, 0.6911], ["La", 0.8713, 0.1065, 0.6866], ["O", 0.7522, 0.3387, 0.909], ["La", 0.0947, 0.6781, 0.818], ["O", 0.1747, 0.3485, 0.9673], ["O", 0.669, 0.9984, 0.9099], ["N", 0.0272, 0.537, 0.777], ["N", 0.2756, 0.4089, 0.7556], ["O", 0.6834, 0.1469, 0.6702], ["La", 0.1901, 0.014, 0.6996], ["O", 0.32, 0.6418, 0.8108], ["O", 0.8312, 0.1468, 0.5996], ["La", 0.7449, 0.8849, 0.6159], ["O", 0.9669, 0.4503, 0.9673], ["O", 0.5229, 0.9828, 0.5988], ["N", 0.6465, 0.3198, 0.6035], ["O", 0.1459, 0.6504, 0.6514], ["N", 0.8365, 0.899, 0.6577], ["La", 0.7564, 0.7006, 0.694], ["La", 0.5948, 0.4383, 0.933], ["O", 0.107, 0.4204, 0.856], ["La", 0.1653, 0.2279, 0.8775], ["La", 0.1472, 0.5269, 0.937], ["O", 0.5231, 0.4816, 0.7062], ["N", 0.5376, 0.2469, 0.7756], ["O", 0.9935, 0.9555, 0.8584], ["La", 0.1594, 0.8846, 0.8766], ["O", 0.1245, 0.1966, 0.7027], ["La", 0.7508, 0.0293, 0.8682], ["N", 0.5083, 0.9061, 0.7575], ["O", 0.5073, 0.5465, 0.5964], ["O", 0.7083, 0.8407, 0.9679], ["O", 0.8072, 0.6728, 0.5995], ["La", 0.8137, 0.3138, 0.7628], ["La", 0.9412, 0.6958, 0.7559], ["O", 0.0094, 0.5032, 0.6011], ["O", 0.1594, 0.026, 0.9129], ["O", 0.7212, 0.6992, 0.752], ["La", 0.483, 0.9136, 0.8132], ["O", 0.3052, 0.8272, 0.8499], ["La", 0.3466, 0.6513, 0.8653], ["Hf", 0.3816, 0.0507, 0.7598], ["O", 0.1884, 0.8495, 0.5994], ["N", 0.0057, 0.1504, 0.7863], ["La", 0.3357, 0.9475, 0.9402], ["La", 0.601, 0.2938, 0.6942], ["La", 0.7447, 0.9318, 0.7576], ["La", 0.5315, 0.4525, 0.7538], ["La", 0.7719, 0.7027, 0.8585], ["La", 0.542, 0.7732, 0.9359], ["La", 0.1031, 0.0128, 0.8061], ["La", 0.9243, 0.825, 0.9403], ["La", 0.134, 0.1622, 0.6307], ["O", 0.8039, 0.6297, 0.9666], ["La", 0.8205, 0.3113, 0.6301], ["N", 0.6593, 0.1489, 0.8409], ["La", 0.1689, 0.3709, 0.8102], ["N", 0.1325, 0.811, 0.9615], ["O", 0.8938, 0.1721, 0.7345], ["N", 0.2808, 0.92, 0.7947], ["O", 0.6908, 0.4653, 0.8463], ["O", 0.1696, 0.3524, 0.5999], ["O", 0.4318, 0.2507, 0.6591], ["N", 0.1863, 0.06, 0.7518], ["O", 0.0478, 0.3441, 0.6557], ["O", 0.3319, 0.175, 0.964], ["Hf", 0.2018, 0.5303, 0.6275], ["O", 0.1765, 0.9767, 0.6513], ["O", 0.2707, 0.6433, 0.7115], ["O", 0.9768, 0.6617, 0.867], ["O", 0.0345, 0.24, 0.916], ["O", 0.3251, 0.1786, 0.6], ["O", 0.501, 0.5147, 0.9657], ["O", 0.6594, 0.3192, 0.9661], ["O", 0.7083, 0.6761, 0.9056], ["O", 0.5992, 0.8035, 0.8507], ["La", 0.5725, 0.457, 0.6305], ["O", 0.3601, 0.5253, 0.6495], ["La", 0.4001, 0.0505, 0.6279], ["La", 0.276, 0.6353, 0.7608], ["N", 0.7986, 0.5259, 0.664], ["O", 0.3277, 0.6671, 0.5988], ["N", 0.0085, 0.0361, 0.9644], ["La", 0.5138, 0.262, 0.8255], ["Hf", 0.1079, 0.2026, 0.7484], ["Hf", 0.1708, 0.1956, 0.942], ["O", 0.7017, 0.8924, 0.7116], ["O", 0.3388, 0.3371, 0.9112], ["O", 0.2964, 0.7291, 0.9051], ["N", 0.2732, 0.2442, 0.8319], ["La", 0.768, 0.191, 0.9432], ["N", 0.9839, 0.9852, 0.6018], ["La", 0.8435, 0.395, 0.8676], ["N", 0.7949, 0.4593, 0.7309], ["La", 0.4778, 0.8858, 0.7067], ["La", 0.2956, 0.4451, 0.6928], ["La", 0.0028, 0.7568, 0.631], ["N", 0.545, 0.0055, 0.9633], ["O", 0.9383, 0.7561, 0.8041], ["O", 0.0026, 0.7668, 0.7068]]}, "definitions": "The barrier for holes is the channel's valence edge less the insulator's, and that for electrons is the insulator's conduction edge less the channel's. By our own rule, the glass's valence edge passes over one filled level for every 20 anions, which in oxides usually puts it 0.2 to 0.7 eV under the highest, and with nitrogen can put it further. Its conduction edge passes over up to as many empty levels that are spread over fewer than ten atoms.", "run_times": ["r²SCAN and HSE06 on the channel's crystal (8 atoms): 8 s on 16 vCPUs (Intel Xeon).", "melt, quench and vibrations of the glass with PET-MAD, 6 runs (94 atoms): 1,644 to 1,760 s each on 4 vCPUs (AMD EPYC).", "r²SCAN relaxation of the glass in the DFT code, 6 runs (94 atoms): 402 to 1,306 s each on 16 vCPUs (AMD EPYC, Intel Xeon).", "levels of the glass in the DFT code, once with HSE06 and twice with dielectric-dependent PBE0, 6 runs (94 atoms): 404 to 981 s each on 16 vCPUs (AMD EPYC, Intel Xeon).", "melt and quench of the insulator on the channel with PET-MAD, 10 runs (270 atoms): 1,060 to 19,045 s each on 16 vCPUs (AMD EPYC).", "r²SCAN relaxation of the stack in the DFT code, 10 runs (366 atoms): 246 to 635 s each on 16 vCPUs (AMD EPYC, Intel Xeon)."]}